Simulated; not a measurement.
{"formula": "BaO3", "space_group": "Aea2", "property": "magnetic ground state among collinear orders", "method": {"name": "r²SCAN", "program": "dft", "known_error": "On insulators without a U in our tests, it told rightly whether a magnet has a net moment or is an antiferromagnet in 124 of 135, missed measured ordered moments by 0.4 μB on average, and gave an order to 9 of 22 that really have none. Its competing phases and elements may have used one too. Put on one zero, their energies agreed within 0.13 meV per atom in nine of ten, but about one magnetic run in fifty ended in another state."}, "notes": ["The gap in r²SCAN is typically 20 to 30% too narrow, by our tests."], "values": {"magnetic_order": "none", "kind_of_order_is_decided_in_this_method": true, "net_moment_μB_per_formula_unit": 0.0}, "structure": {"cell": {"a": 5.863, "b": 7.225, "c": 6.33}, "sites": [["Ba", "4a", 0, 0, 0], ["O", "4a", 0, 0, 0.4721], ["O", "8b", 0.093, 0.1436, 0.6061]], "relaxed_in": "r²SCAN", "starting_structure": "a calculated one from the Open Quantum Materials Database"}, "ground_state": {"method": "r²SCAN", "program": "dft", "energy_above_hull_meV_per_atom": 103}, "notes_on_the_results": {"notes": ["No moments survive from a start with parallel spins."]}}